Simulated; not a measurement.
{"formula": "Ru2SeS3", "space_group": "P2_1", "property": "surface energy and band edges", "of": {"face": "(0 0 1)", "termination": "SeS, with 2 Ru at 0.68 Å beneath it as cut"}, "method": {"name": "r²SCAN on a slab, with HSE06 for the band edges that are marked so", "program": "dft", "known_error": "In our tests on ten faces, ionisation energies were on average 0.4 eV off in HSE06 and 0.8 in r²SCAN, and up to 1.1 and 1.7 too low (MgO), and seven faces' affinities 0.3 and 0.4 eV off on average, and up to 0.9 and 1.2; the surface energy is untested."}, "notes": ["The band edges are the crystal's own, and leave out the face's states in the gap.", "The cut breaks 6.1 Ru–S (2.41 Å) and 6.1 Ru–Se (2.44 Å) bonds per nm², for the two new faces together.", "The slab is bare and stoichiometric. A learned potential (PET-OMat) chose its cut and starting positions, from which r²SCAN relaxed it, with its middle held. A reconstruction may have been missed."], "values": {"surface_energy_J_per_m2": 1.13, "ionisation_energy_eV": 5.32, "electron_affinity_eV": 4.6, "ionisation_energy_hse06_eV": 5.8, "electron_affinity_hse06_eV": 4.28, "gap_at_face_eV": 0.57, "filled_surface_states_above_valence_top_eV": 0.14, "tensile_surface_stress_averaged_over_directions_N_per_m": 0.8, "outer_atoms_move_out_from_slab_middle_A": {"S": -0.09, "Se": 0.07}}, "structure": {"cell": {"a": 5.72, "b": 5.721, "c": 5.724, "beta": 90.69}, "sites": [["Ru", "2a", -0.0001, 0, 0.2594], ["Ru", "2a", 0.4925, 0.5082, 0.2515], ["Se", "2a", 0.1172, 0.8889, 0.8667], ["S", "2a", 0.1155, 0.6205, 0.3681], ["S", "2a", 0.3869, 0.1188, 0.3642], ["S", "2a", 0.3878, 0.3928, 0.8591]], "relaxed_in": "r²SCAN", "starting_structure": "a calculated one from the Materials Project", "slab": {"atoms": 36, "thickness_A": 17.2, "surface_cell": {"a": 5.72, "b": 5.72, "gamma": 90.0}}}, "ground_state": {"method": "r²SCAN", "program": "dft", "energy_above_hull_meV_per_atom": 25, "magnetic_order": "none"}, "notes_on_the_results": {"notes": ["The band edges in HSE06 rest on its gap for the crystal, of 1.52 eV. In our tests on eight semiconductors of Ru or Ir, HSE06's gaps were 0.3 eV wider than measured on average, and r²SCAN's were the nearer in six.", "The remaining notes are on the crystal's structure and ground state.", "At its size, the gap in r²SCAN is typically 20 to 40% too narrow, by our tests, and can be under half the real one."]}, "run_times": {"this_property": ["The learned potential PET-OMat, first guess at the structure, which DFT may not use (12 atoms): 14 s on 4 vCPUs (AMD EPYC).", "The learned potential PET-OMat, screening and relaxations of candidate slabs, 3 runs (at most 128 atoms): from 52 s (1 face) to 5.1 min (12 faces) on 16 vCPUs, summing to 6.9 min.", "r²SCAN relaxation in a fixed cell, 6 runs (16 k-points, cell with vacuum): from 14 s (24 atoms, 5 steps) to 42 s (36 atoms, 5 steps) on 16 vCPUs, summing to 2.3 min.", "r²SCAN single point, 7 runs: from 19 s (12 atoms, 150 k-points) to 67 s (24 atoms, 25 k-points, cell with vacuum) on 4 vCPUs (Intel Xeon), summing to 3.5 min.", "r²SCAN single point, 7 runs (25 k-points, cell with vacuum): from 8 s (24 atoms) to 48 s (36 atoms) on 16 vCPUs, summing to 2.8 min.", "r²SCAN single point with band energies, 3 runs (36 atoms, 25 k-points, cell with vacuum): from 60 s to 1.8 min (both of those: bands at 38 k-points) on 16 vCPUs (Intel Xeon), summing to 4.3 min.", "r²SCAN single point with band energies, 2 runs (12 atoms, bands at 1 k-point): 28 s (90 k-points) and 32 s (5×5×5 k-mesh) on 4 vCPUs (Intel Xeon).", "HSE06 single point with band energies (12 atoms, 90 k-points, bands at 3 k-points): 30 s on 16 vCPUs (Intel Xeon).", "HSE06 single point, 3 runs (24 atoms, 9 k-points, cell with vacuum): 23 to 27 s each on 16 vCPUs (AMD EPYC), summing to 76 s.", "Together these used 5.1 vCPU-hours.", "These runs were for 3 cuts of its faces together."]}}